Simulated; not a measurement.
{"formula": "ZnMnAs2O7", "space_group": "P2_1/c", "property": "band gap and magnetic moments under pressure", "method": {"name": "r²SCAN+U (U = 1.7 eV on Mn), from cells of slightly less and more volume with the shape and atoms relaxed, at 0 K", "program": "dft", "known_error": "In our tests of r²SCAN on nine mostly stiff crystals without moments, the gap's dE/d ln V was on average 1.0 eV from the measured one and its dE/dP 7 meV per GPa, though a soft crystal's error per GPa can be many times that, and those tests say nothing of a magnet's slopes."}, "notes": ["The remaining notes are on the crystal's structure and ground state.", "In our tests on oxides of divalent Mn or Ni, the gap in r²SCAN with a U was mostly too narrow, by up to 1.8 eV.", "r²SCAN+U can choose the wrong magnetic order, or give one to a crystal that really has none."], "caution": "Some of these results are doubtful; see the notes after them.", "values": {"gap_slope_with_pressure_meV_per_GPa": 7.0, "gap_slope_with_log_volume_eV": -0.81, "least_direct_gap_slope_with_log_volume_eV": -0.84, "log_moment_slope_with_log_volume": 0.03, "hydrostatic_bulk_modulus_GPa": 114}, "structure": {"cell": {"a": 7.29, "b": 8.653, "c": 9.575, "beta": 116.89}, "sites": [["Zn", "4e", 0.2419, 0.0594, 0.1233], ["Mn", "4e", 0.2579, 0.0555, 0.6247], ["As", "4e", 0.0225, 0.74, 0.7154], ["As", "4e", 0.4816, 0.7465, 0.04], ["O", "4e", 0.0065, 0.5804, 0.6106], ["O", "4e", 0.1485, 0.2464, 0.7122], ["O", "4e", 0.0334, 0.598, 0.1243], ["O", "4e", 0.247, 0.7025, 0.8831], ["O", "4e", 0.3562, 0.2536, 0.5404], ["O", "4e", 0.4645, 0.5898, 0.626], ["O", "4e", 0.4948, 0.087, 0.3528]], "relaxed_in": "r²SCAN+U (U = 1.7 eV on Mn)", "starting_structure": "a calculated one from the Materials Project"}, "ground_state": {"method": "r²SCAN+U", "program": "dft", "energy_above_hull_meV_per_atom": 11, "band_gap_eV": 2.02, "magnetic_order": "antiferromagnetic"}, "notes_on_the_results": {"notes": ["With 2% less and more volume (steps of 0.02 in ln V), and the shape and atoms relaxed, in the same magnetic order, the pressure changes by +2.37 and −2.20 GPa, which is a bulk modulus of 114 GPa. Each 1% of volume changes a by 0.15%, b by 0.39% and c by 0.28%, and the angles too.", "The r²SCAN+U gap changes by +16 meV when squeezed and by −16 meV when stretched, so dE/d ln V is −0.81 eV and dE/dP is 7.0 meV per GPa.", "The least direct gap changes by +17 meV when squeezed and by −17 meV when stretched, so its dE/d ln V is −0.84 eV and its dE/dP is 7.4 meV per GPa.", "The integral of the spin density's size, which is 0.45 μB per atom, changes by −0.06% when squeezed and by +0.06% when stretched, so d ln m/d ln V is 0.03.", "A slope of under 1 eV in the volume is within the method's error, so even its sign is unsure.", "The remaining notes are on the crystal's structure and ground state.", "The crystal's relaxation moved far from the starting structure."]}, "run_times": {"this_property": ["r²SCAN+U relaxation in a fixed cell, 7 runs (44 atoms, 72 k-points, spin-polarised): from 69 s (4 steps) to 5.4 min (5 steps) on 16 vCPUs, summing to 17 min.", "r²SCAN+U single point with band energies, 3 runs (44 atoms, 72 k-points, bands at 67 k-points, spin-polarised): 43 s to 4.2 min each on 16 vCPUs, summing to 6.5 min.", "Together these used 6.4 vCPU-hours."]}}